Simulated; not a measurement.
{"formula": "Ba2Rh5Sn4", "space_group": "Fmmm", "property": "optical response and colour of a metal", "method": {"name": "r²SCAN", "program": "dft", "known_error": "In our tests on 21 metals, its reflectance near 633 nm missed the measured one by 4 percentage points in the median, but by 19 to 28 in copper, TiN and AuAl₂, and in an earlier test by 38 in VN."}, "notes": ["The spectrum is that of independent particles, without local fields or spin–orbit coupling. The free electrons' damping isn't calculated, but taken as 0.1 eV. The transitions between bands are smeared by 0.1 eV, and their lifetimes, which would smooth peaks and dips, are left out.", "A reflectance is a flat surface's at normal incidence, and the colour is that of its mirror reflection in daylight. They and ε are means over polarisations. The film is free-standing and has that mean ε, and the sunlight is AM1.5G. The sphere is far smaller than the wavelength, and a value for a range is a mean over photon energy.", "The lowest plasmon is taken as the first energy at which ε₁ rises through zero with an ε₂ under 2, or under 5 if that zero is sharp. The strongest peak of energy loss can lie far higher. Over 8 eV ε₁ often grazes zero, so the plasmon can be many eV wide, and another zero could have counted. Its energy hasn't been tested against measurement."], "structure": {"cell": {"a": 6.123, "b": 10.71, "c": 15.429}, "sites": [["Ba", "8i", 0, 0, 0.3734], ["Rh", "4a", 0, 0, 0], ["Rh", "8e", 0.25, 0.25, 0], ["Rh", "8f", 0.25, 0.25, 0.25], ["Sn", "16m", 0, 0.1636, 0.1276]], "relaxed_in": "r²SCAN", "starting_structure": "a calculated one from the Alexandria database"}, "values": {"unscreened_plasma_energy_of_free_electrons_eV": 2.96, "least_unscreened_plasma_energy_over_polarisations_eV": 1.78, "polarisation_of_plasmon_and_onset": "along c", "lowest_plasmon_eV": 11.36, "interband_onset_eV": null, "reflectance_percent": {"450 nm": 42, "550 nm": 48, "633 nm": 51, "650 nm": 52}, "permittivity_at_633_nm": {"ε1": -0.48, "ε2": 13}, "interband_ε2": {"0.5 eV": 70, "0.75 eV": 47, "1 eV": 28, "1.25 eV": 19, "1.5 eV": 15, "2 eV": 13, "3 eV": 8.4, "5 eV": 6.1}, "plasmonic_quality_−ε1/ε2_at_633_nm": 0.04, "colour_CIELAB": {"L*": 75, "a*": 1, "b*": 6, "C*": 6}, "sunlight_absorbed_by_an_opaque_piece_percent": 46, "daylight_through_a_10_nm_film_percent": 36, "width_of_hyperbolic_range_eV": 0.0, "absorption_of_a_small_sphere_in_water_um2_per_um3": {"400 to 700 nm": 22, "700 to 1350 nm": 5.5}, "mean_interband_ε2_from_800_to_2500_nm": 33}, "ground_state": {"method": "r²SCAN", "program": "dft", "energy_above_hull_meV_per_atom": 22, "magnetic_order": "none"}, "notes_on_the_results": {"notes": ["The free electrons' plasma energy is 2.96 eV (2.1 along a, 1.8 along b and 4.3 along c). The plasmon is given for light polarised along c, where the crystal conducts best. That polarisation's ε₁ first rises through zero at 3.94 eV, but with an ε₂ of 5.5 that is too damped to count as a plasmon. The lowest zero that is sharp, or has little loss, is the plasmon at 11.36 eV.", "For light polarised along c, the ε₂ of the transitions between bands is already over 1 at 0.3 eV, the lowest energy that is looked at, so no onset is given. A clear window, in which it stays under 1 just above the plasmon, is looked for only where the plasmon lies under 5 eV.", "At 633 nm, by axis, ε is 4.8 + 16i along a, 0.76 + 13i along b and −7.0 + 9.5i along c. Depending on the polarisation, it reflects 46% along a, 46% along b and 61% along c, a contrast of 15 points.", "The absorption of a small sphere of it in water has no strong, clear peak between 0.5 and 5 eV, but rises to 54 μm² per μm³ by 5 eV. The sphere's plasmon needs ε₁ near −3.5 and a small ε₂.", "From 0.3 eV, the lowest energy that is looked at, to 3.94 eV, ε₁ is negative for one polarisation and positive for another, and that is the widest of several such stretches. But to count as hyperbolic it has to be larger in size than ε₂ in both, and no such range is 0.05 eV wide. Within that stretch it comes nearest at 1.44 eV, where ε is 8.1 + 15i along a, 3.3 + 18i along b and −26 + 13i along c."]}, "run_times": {"this_property": ["r²SCAN single point with independent-particle optics (11 atoms, 240 k-points, 120-point k-mesh for the optics, 188 bands, k·p interpolation between the k-points): 72 s on 4 vCPUs (AMD EPYC)."]}}